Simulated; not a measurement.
{"formula": "TlCuUSe4", "space_group": "P2_1/m", "property": "magnetic ground state among collinear orders", "method": {"name": "r²SCAN+rVV10", "program": "dft", "known_error": "On compounds of Ce, Yb and the actinides in our tests, it told rightly whether a magnet has a net moment or is an antiferromagnet in 29 of 41, and gave moments to 30 of 43 that have no magnetic order. Its competing phases and elements may have used any of our builds. Put on one zero, their energies agreed within 0.13 meV per atom in nine of ten, but about one magnetic run in fifty ended in another state."}, "notes": ["The moments are spins alone, and a site's is that within a sphere whose radius is about 0.4 of its atom's shortest bond.", "A label such as Se1 counts that element's sites, in the structure's order.", "The values with spin–orbit coupling rest on a further run, with no atom moved and the spins started along c. All the others leave it out. A small change in an actinide's spin doesn't show that the coupling matters little.", "A partly filled 5f shell has several states in r²SCAN, and a calculation can end in one that is up to 0.1 eV per atom above the lowest, with another gap and another ranking of the magnetic orders.", "The moments on uranium are the spins alone, without the orbital moment, which opposes the spin and is usually as large or larger. The real moments on uranium, and their order, may be quite different, or they may vanish.", "r²SCAN puts the filled 5f levels of uranium too high and the empty ones too low, which can close a gap.", "r²SCAN+rVV10 can give a metal moments that are too large, or that the real one lacks, and can choose the wrong order."], "caution": "Some of these results are doubtful; see the notes after them.", "values": {"magnetic_order": "antiferromagnetic", "kind_of_order_is_decided_in_this_method": false, "net_moment_μB_per_formula_unit": 0.0, "site_moments_μB": {"Cu": [0.04, -0.04], "U": [1.7, -1.7], "Se1": [0.08, -0.08], "Se2": [0.08, -0.08]}, "with_spin_orbit": {"sizes_of_spin_moments_μB": {"U": 1.46}}, "without_it_on_the_same_k_points": {"sizes_of_spin_moments_μB": {"U": 1.64}}, "list_of_orders": [{"order": "the ground state's order (spins opposed in none of the U–U pairs at 4.63 Å, none at 4.64 Å, none at 5.67 Å, none at 7.02 Å and all at 8.16 Å)", "energy_meV_per_magnetic_atom": -0.8}, {"order": "parallel spins", "energy_meV_per_magnetic_atom": 0}, {"order": "spins opposed in all of the U–U pairs at 4.63 Å, none at 4.64 Å, none at 5.67 Å, all at 7.02 Å and none at 8.16 Å", "energy_meV_per_magnetic_atom": 5.5}, {"order": "spins opposed in all of the U–U pairs at 4.63 Å, none at 4.64 Å, none at 5.67 Å, all at 7.02 Å and all at 8.16 Å", "energy_meV_per_magnetic_atom": 5.6}]}, "structure": {"cell": {"a": 7.024, "b": 5.671, "c": 9.138, "beta": 108.45}, "sites": [["Tl", "2e", 0.2489, 0.25, 0.4459], ["Cu", "2e", 0.7523, 0.25, 0.8185], ["U", "2e", 0.2259, 0.25, 0.9398], ["Se", "2e", 0.9291, 0.25, 0.0887], ["Se", "2e", 0.9485, 0.25, 0.6519], ["Se", "4f", 0.4766, 0.5112, 0.7893]], "relaxed_in": "r²SCAN+rVV10", "starting_structure": "a calculated one from the Alexandria database"}, "ground_state": {"method": "r²SCAN+rVV10", "program": "dft", "energy_above_hull_meV_per_atom": 30}, "notes_on_the_results": {"notes": ["By their coarse meshes of k-points, the list's energies can be several meV off.", "The magnetic order is undecided, since the lowest states are too close to rank with confidence. One of them has a net moment of 1.5 μB per formula unit, and the values are for another. Spins are parallel out to 7.02 Å, and opposed in all of the U–U pairs at 8.16 Å and in none at 9.03 Å. The spins form (001) layers 1.0 to 7.6 Å apart, two up and two down.", "This is the lowest state found from 11 collinear starts. The list's distances and energies, per U, are from rougher runs with fewer k-points, on the structure relaxed from parallel spins. With the full k-points, and relaxed only where that promised a gain, this state lies 0.8 meV per U below parallel spins. Relaxing this order promised next to no gain, so its structure is the one to which the parallel start relaxed. The list leaves out further states, from +7.3 up."]}}